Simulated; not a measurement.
{"formula": "Cs2Pd(N3)4", "space_group": "P2_1/c", "property": "point defect", "of": {"defect": "O on N's site", "site": ["N", "4e", 0.2343, 0.5198, 0.0825]}, "method": {"name": "r²SCAN supercell at one k-point, searched from several starting structures in PBEsol, relaxed in VASP, given its energies by single points in our DFT code, corrected for its size, and set against HSE06's band edges", "program": "VASP 6.6.1 for the supercells' structures, with our DFT code for their energies, our DFT code for the band edges and the permittivity, and pydefect 0.10.1 for the correction", "known_error": "Twenty donors' levels were 0.15 eV from measured ones on average, but the seven deeper than 0.1 eV were 0.4 off and the worst 1.4; formation energies were 0.5 eV off for Schottky and Frenkel pairs, nearly all in halides, and a like calculation of neutral oxygen vacancies was 0.8 eV off. All those tests but the oxygen vacancies' had VASP's energies for the supercells, and not our DFT code's. The cells weren't relaxed again in our DFT code, which would usually change the energies only slightly. A capture's relaxation and emission peak are more sensitive to that."}, "notes": ["Only the nearest neighbours are listed, so longer bonds may be left out. In such a compound of Pd, HSE06's gap may be too wide as well as too narrow, and the levels' depths err with it. The edges' error also passes into the formation energies of charged states, and of those with a shallow or localised carrier.", "The remaining notes are on the crystal's structure and ground state.", "r²SCAN makes azides too stable beside N₂. So an azide can seem stable though the real one would release energy by giving off N₂.", "The gap in r²SCAN is typically 20 to 30% too narrow, by our tests."], "caution": "Some of these results are doubtful; see the notes after them.", "values": {"host_band_gap_eV": 3.0, "stable_charges": [1, 0, -1], "transition_levels": [{"charges": "+1/0", "above_valence_band_eV": 1.56, "below_conduction_band_eV": 1.44}, {"charges": "0/-1", "above_valence_band_eV": 1.91, "below_conduction_band_eV": 1.09}], "formation_energy_with_fermi_level_at_valence_band_top_eV": {"+1": -0.35, "0": 1.21, "-1": 3.11}, "formation_energy_with_fermi_level_in_mid_gap_eV": 1.15, "growth_for_these_energies": {"chemical_potentials_from_elements_at_0_K_eV": {"O": -1.97, "N": 0.0}, "in_equilibrium_with": ["the phases into which the crystal would decompose, in its place", "elemental Pd", "solid CsN₃ from the Materials Project", "solid Cs₃Pd₂O₄ (structure by analogy)"]}, "unpaired_electrons": {"+1": 0, "0": 1, "-1": 0}, "capture_of_a_carrier": {"charge_before": 0, "captures": "hole", "zero_phonon_line_eV": 1.56, "relaxation_energy_eV": null, "mean_phonon_energy_meV": null, "huang_rhys_factor": null, "classical_barrier_to_nonradiative_capture_eV": null, "emission_peak_if_radiative_eV": null, "emission_width_at_300_K_eV": null}}, "structure": {"cell": {"a": 7.158, "b": 7.331, "c": 11, "beta": 104.83}, "sites": [["Cs", "4e", 0.2901, 0.161, 0.3184], ["Pd", "2a", 0, 0, 0], ["N", "4e", 0.1336, 0.5731, 0.3649], ["N", "4e", 0.1585, 0.6794, 0.6265], ["N", "4e", 0.1928, 0.6685, 0.0993], ["N", "4e", 0.2343, 0.5198, 0.0825], ["N", "4e", 0.2935, 0.6348, 0.3887], ["N", "4e", 0.4471, 0.6945, 0.4025]], "relaxed_in": "r²SCAN", "starting_structure": "a calculated one from the Open Quantum Materials Database"}, "ground_state": {"method": "r²SCAN", "program": "our DFT code", "energy_above_hull_meV_per_atom": 285, "magnetic_order": "none"}, "notes_on_the_results": {"notes": ["Charges from +1 to −3 were calculated, in a supercell of 60 atoms whose images lie 10.2 Å apart. There, at one mean-value k-point, away from Γ, VASP relaxed 19 defect structures with PBEsol, and then, with r²SCAN, the best at each charge that the defect held. A relaxation stops, often at its first step in the second functional, once it is predicted to gain under 4 meV more in the first or 8 meV in the second, and that gain is counted. One that runs out of steps may have up to 50 meV left. The size correction (after Kumagai and Oba) uses a static permittivity of 4.9 to 9.6 by axis. Of three sites it is on the one that is lowest at a charge of +1, by 0.47 and 4.34 eV in PBEsol. Its other charges were started only there, and on another site its levels may differ. Of the six sites that N has, only three were calculated.", "Aligned by the mean electrostatic potential, HSE06's valence-band top lies 0.60 eV below r²SCAN's, and its conduction-band bottom 0.50 eV above r²SCAN's, whose gap is 1.91 eV with the supercell's settings. Unless it is said below, a deep level stays put while those edges move, so its depth changes by that edge's shift.", "The formation energies and levels are from single points in our DFT code with r²SCAN, at the same k-point, on the structures that VASP relaxed: the perfect cell's and the defect's at charges of +1, 0 and −1. The elements' energies are our DFT code's too, as the chemical potentials are. The structures, the spins, the orbitals that decide which states count and the relaxation that follows a capture are VASP's. So are r²SCAN's own gap and band edges above, and the energy by which the perfect crystal traps a carrier, which therefore compares only roughly with the energies here.", "At a charge of +1, it has 1 N at 1.19 Å, where N had 1 N at 1.16 Å, and lies 0.5 Å off the site. At a charge of 0, with one unpaired electron and 76% of the atoms' spin on one N, one O and one Pd, it has 1 N at 1.25 Å, where N had 1 N at 1.16 Å, and lies 0.7 Å off the site. At a charge of −1, it has 1 N at 1.32 Å, where N had 1 N at 1.16 Å, and lies 1.1 Å off the site.", "By these energies the crystal can't form from N₂ at 1000 K and 1 bar (−1.03 eV for N), so, of the growths that its competing phases allow, the one that needs the least of that gas is taken, whether or not it is the best. These energies put the crystal 278 meV per atom above its competing phases of other formulas, so it is taken as level with them, which narrows the chemical potentials' range or fixes them.", "At a charge of 0 the defect can capture a hole from the valence-band top, which frees 1.56 eV. The energy that the atoms then give to phonons is uncertain, since before they move the captured carrier may lie partly in a band, so it isn't given, and nor is what follows from it. Any error in HSE06's gap passes into these energies. The hole is taken from its band's edge, though by this method it first traps itself in this crystal, by 0.52 eV, which would lower the zero-phonon line by as much.", "With the Fermi level less than 0.35 eV above the valence-band top its energy is below zero, so it would form until it had pushed the Fermi level back. No growth is in equilibrium with so unstable a crystal. Its own atoms' chemical potentials are on average 0.28 eV higher than those that are used, and one element's may be many times that, which would shift the formation energies, but not the levels."]}, "run_times": {"this_property": ["Our DFT code, r²SCAN single point (30 atoms, 24 k-points): 10 s on 4 vCPUs (AMD EPYC).", "Our DFT code, HSE06 single point with band energies (30 atoms, 24 k-points, bands at 2 k-points): 3.3 min on 32 vCPUs (Intel Xeon).", "Our DFT code, r²SCAN single point with band energies (30 atoms, 36 k-points, bands at 4 k-points): 7 s on 16 vCPUs (Intel Xeon).", "Our DFT code, r²SCAN DFPT Γ-point phonons, permittivity and Born charges with their ground state (30 atoms, 24 k-points, further k-points of its own for the field's response): 2.8 min on 16 vCPUs (Intel Xeon).", "pydefect, finite-size charge corrections, 21 runs: 2 to 3 s each on 4 vCPUs, summing to 54 s.", "Our DFT code, r²SCAN single point, 4 runs (60 atoms, 1 k-point): from 14 s (charged cell) to 44 s (spin-polarised) on 4 vCPUs (Intel Xeon), summing to 99 s.", "Its runs, timed or not, include those on the perfect crystal, and any on an element, but not those behind its hull of competing phases."]}}